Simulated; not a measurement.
{"formula": "Sc6BiAs2Se3", "space_group": "C2/m", "property": "optical response and colour of a metal", "method": {"name": "r²SCAN", "program": "dft", "known_error": "In our tests on 21 metals, its reflectance near 633 nm missed the measured one by 4 percentage points in the median, but by 19 to 28 in copper, TiN and AuAl₂, and in an earlier test by 38 in VN."}, "notes": ["The spectrum is that of independent particles, without local fields or spin–orbit coupling. The free electrons' damping isn't calculated, but taken as 0.1 eV. The transitions between bands are smeared by 0.1 eV, and their lifetimes, which would smooth peaks and dips, are left out.", "A reflectance is a flat surface's at normal incidence, and the colour is that of its mirror reflection in daylight. They and ε are means over polarisations. The film is free-standing and has that mean ε, and the sunlight is AM1.5G. The sphere is far smaller than the wavelength, and a value for a range is a mean over photon energy.", "The lowest plasmon is taken as the first energy at which ε₁ rises through zero with an ε₂ under 2, or under 5 if that zero is sharp. The strongest peak of energy loss can lie far higher. Over 8 eV ε₁ often grazes zero, so the plasmon can be many eV wide, and another zero could have counted. Its energy hasn't been tested against measurement."], "values": {"unscreened_plasma_energy_of_free_electrons_eV": 3.31, "least_unscreened_plasma_energy_over_polarisations_eV": 2.48, "polarisation_of_plasmon_and_onset": "in the direction in which the crystal conducts best", "lowest_plasmon_eV": 17.47, "interband_onset_eV": null, "reflectance_percent": {"450 nm": 35, "550 nm": 32, "633 nm": 31, "650 nm": 31}, "permittivity_at_633_nm": {"ε1": 5.6, "ε2": 7.3}, "interband_ε2": {"0.5 eV": 42, "0.75 eV": 15, "1 eV": 6.8, "1.25 eV": 6.1, "1.5 eV": 6.3, "2 eV": 7.1, "3 eV": 9.2, "5 eV": 9.2}, "colour_CIELAB": {"L*": 63, "a*": -1, "b*": -3, "C*": 3}, "sunlight_absorbed_by_an_opaque_piece_percent": 59, "daylight_through_a_10_nm_film_percent": 46, "width_of_hyperbolic_range_eV": 0.0, "absorption_of_a_small_sphere_in_water_um2_per_um3": {"400 to 700 nm": 14, "700 to 1350 nm": 13}, "mean_interband_ε2_from_800_to_2500_nm": 13}, "structure": {"cell": {"a": 17.138, "b": 3.921, "c": 7.916, "beta": 103.06}, "sites": [["Sc", "4i", 0.1717, 0, 0.5765], ["Sc", "4i", 0.1741, 0, 0.1049], ["Sc", "4i", 0.4941, 0, 0.7294], ["Bi", "2a", 0, 0, 0], ["As", "4i", 0.3324, 0, 0.6634], ["Se", "2c", 0, 0, 0.5], ["Se", "4i", 0.336, 0, 0.166]], "relaxed_in": "r²SCAN", "starting_structure": "a calculated one from the Alexandria database"}, "ground_state": {"method": "r²SCAN", "program": "dft", "energy_above_hull_meV_per_atom": 40, "magnetic_order": "none"}, "notes_on_the_results": {"notes": ["The free electrons' plasma energy is 3.31 eV (3.8 along a, 3.5 along b and 2.5 perpendicular to the ab plane). The plasmon is given for light polarised in the direction in which the crystal conducts best. That polarisation's ε₁ first rises through zero at 1.28 eV, but with an ε₂ of 4.9 that is too damped to count as a plasmon. With such a loss a zero counts only if its width is under a fifth of its energy, and this one's width is 0.45 eV. The lowest zero that is sharp, or has little loss, is the plasmon at 17.47 eV.", "Up to 8 eV, the mean ε₂ of the transitions between bands has a local peak of 9.6 at 4.8 eV. For light polarised in the direction in which the crystal conducts best, the ε₂ of the transitions between bands is already over 1 at 0.3 eV, the lowest energy that is looked at, so no onset is given. A clear window, in which it stays under 1 just above the plasmon, is looked for only where the plasmon lies under 5 eV.", "At 633 nm, depending on the polarisation, the reflectance runs from 27 to 34%, a contrast of 6 points by the unrounded values.", "Between 0.5 and 5 eV, a small sphere of it in water absorbs with its most prominent peak at 1.19 eV, where its cross-section for each volume is 20 μm² per μm³ and ε is −3.5 + 5.3i for the polarisation that absorbs most. By 5 eV that cross-section has risen further, to 45. The sphere's plasmon needs ε₁ near −3.5 and a small ε₂.", "From 5.28 eV to 6.74 eV, ε₁ is negative for one polarisation and positive for another, and that is the widest of several such stretches. But to count as hyperbolic it has to be larger in size than ε₂ in both, and no such range is 0.05 eV wide. Within that stretch it comes nearest at 5.83 eV, where ε is −0.73 + 6.5i along b and 0.74 + 6.7i at 31° from a."]}, "run_times": {"this_property": ["r²SCAN single point with independent-particle optics (12 atoms, 270 k-points, 185 bands, k·p interpolation between the k-points): 81 s on 16 vCPUs (Intel Xeon)."]}}